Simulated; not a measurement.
{"formula": "Nb3SeI3Br4", "space_group": "P3m1", "property": "lattice thermal conductivity", "of": {"temperature_K": 600}, "method": {"name": "the phonons' Boltzmann equation with three-phonon, four-phonon and isotope scattering, and wave-like tunnelling between branches, on forces from r²SCAN+rVV10", "program": "The DFT code, phono3py 4.13 and FourPhonon 1.3, with our own scripts for the force constants", "known_error": "In our test of r²SCAN+rVV10 near 300 K on 14 crystals of layers or chains, and none of molecules, it was typically a factor of 1.4 from the measured value, and mostly too high."}, "notes": ["I and Br are ordered here on sites with like surroundings, over which a real sample may mix them at random. The conductivity is the ordered model's. Scattering by disorder is left out, so the disordered alloy's may be several times lower, above all where it mixes unlike masses.", "The conductivity is a mean over directions, for the perfect lattice as it is at 0 K, whether or not that survives to this temperature.", "The force constants were fitted to the forces in 128 randomly displaced supercells, with Born charges found by perturbation theory with r²SCAN.", "Across weak bonds the value is the least sure: in three layered crystals, other random supercells moved it by 11 to 24%, and the ratio of the best direction to the worst by up to 37%.", "The strongest bonds set the cubic forces' share, which says little of a loosely held atom.", "The carriers' medians are weighted by the heat that each mode carries, and that of the free path needn't be the product of the other two. These medians follow whichever modes still carry the heat, so more scattering can raise them.", "The carriers' speed along a direction is only its part that way, and the figures that name no direction are of the mean.", "Branches are counted from the lowest at each wavevector.", "The phonons' mesh has 891 wavevectors, and a listed mode's share of the heat is that of all its equivalent wavevectors together. The modes nearest Γ also stand for the longer waves that the mesh misses, so their shares, and those of the lowest frequencies, depend on the mesh.", "Tunnelling between branches is in the conductivity, and is left out of the shares of the heat and of the medians.", "An element's sites are numbered in the order in which the structure lists them.", "Wavevectors q are in the reciprocal axes of the conventional cell.", "The values leave out spin–orbit coupling."], "caution": "The crystal's structure or ground state is in some doubt; see the notes after the results.", "structure": {"cell": {"a": 7.386, "c": 6.589}, "sites": [["Nb", "3d", 0.1319, 0.8681, 0], ["Se", "1a", 0, 0, 0.2837], ["I", "3d", 0.5023, 0.4977, 0.2424], ["Br", "1b", "1/3", "2/3", 0.7967], ["Br", "3d", 0.8334, 0.1666, 0.746]], "relaxed_in": "r²SCAN+rVV10", "starting_structure": "a calculated one, made by putting other elements into a structure from the Materials Project or the Crystallography Open Database and relaxing it with the learned potential PET-OMat"}, "values": {"conductivity_W_per_m_K": 1.4, "conductivity_by_axis_W_per_m_K": {"a": 1.9, "b": 1.9, "c": 0.45}, "isotopically_pure_conductivity_W_per_m_K": 1.4, "conductivity_in_100_nm_grains_W_per_m_K": 1.1, "conductivity_by_axis_within_one_100_nm_grain_W_per_m_K": {"a": 1.5, "b": 1.5, "c": 0.33}, "frequency_below_which_heat_is_carried_in_100_nm_grains_cm-1": {"50%": 36, "90%": 76}, "percent_of_heat_by_the_lowest_three_branches_in_100_nm_grains": 80, "lattice_thermal_diffusivity_mm2_per_s": 0.99, "isochoric_heat_capacity_MJ_per_m3_K": 1.45, "heat_carriers": {"median_free_path_nm": 22, "median_speed_km_per_s": 1.9, "median_lifetime_ps": 11, "percent_of_heat_capacity_that_carries_half_the_heat": 1.2}, "heat_carriers_along_the_best_direction": {"median_speed_km_per_s": 1.7, "median_lifetime_ps": 9.5, "percent_of_heat_capacity_that_carries_half_the_heat": 0.81}, "heat_carriers_along_the_worst_direction": {"median_speed_km_per_s": 1.3, "median_lifetime_ps": 16, "percent_of_heat_capacity_that_carries_half_the_heat": 0.21}, "frequency_below_which_heat_is_carried_cm-1": {"50%": 30, "90%": 71}, "percent_of_heat_by_frequency_cm-1": {"0 to 20": 17, "20 to 30": 33, "30 to 40": 17, "40 to 50": 16, "50 to 60": 3, "60 to 70": 4, "70 to 80": 5, "80 to 90": 2, "90 to 100": 1, "over 100": 5}, "percent_of_heat_by_branch": {"1": 27, "2": 30, "3": 28, "4": 2, "5": 4, "6": 3, "7 to 33": 6}, "modes_that_carry_the_most_heat": [{"branch": 3, "at": "q = (1/9, 0, 0)", "equivalent_wavevectors": 6, "frequency_cm-1": 23, "speed_km_per_s": 3.9, "lifetime_ps": 21, "percent_of_heat": 4.2}, {"branch": 3, "at": "q = (0, 1/9, 1/11)", "equivalent_wavevectors": 6, "frequency_cm-1": 24, "speed_km_per_s": 3.8, "lifetime_ps": 23, "percent_of_heat": 3.5}, {"branch": 2, "at": "q = (1/9, 0, 0)", "equivalent_wavevectors": 6, "frequency_cm-1": 14, "speed_km_per_s": 2.4, "lifetime_ps": 44, "percent_of_heat": 3.2}, {"branch": 3, "at": "q = (1/9, 0, 1/11)", "equivalent_wavevectors": 6, "frequency_cm-1": 25, "speed_km_per_s": 3.8, "lifetime_ps": 18, "percent_of_heat": 2.6}, {"branch": 2, "at": "q = (1/9, 0, 1/11)", "equivalent_wavevectors": 6, "frequency_cm-1": 14, "speed_km_per_s": 2.2, "lifetime_ps": 42, "percent_of_heat": 2.2}, {"branch": 3, "at": "q = (1/9, 1/9, 1/11)", "equivalent_wavevectors": 12, "frequency_cm-1": 39, "speed_km_per_s": 3.4, "lifetime_ps": 7.8, "percent_of_heat": 1.6}, {"branch": 3, "at": "q = (0, 1/9, 2/11)", "equivalent_wavevectors": 6, "frequency_cm-1": 26, "speed_km_per_s": 2.9, "lifetime_ps": 21, "percent_of_heat": 1.5}, {"branch": 2, "at": "q = (0, 1/9, 1/11)", "equivalent_wavevectors": 6, "frequency_cm-1": 16, "speed_km_per_s": 2.3, "lifetime_ps": 26, "percent_of_heat": 1.5}], "heat_capacity_weighted_anharmonic_linewidth_percent_of_frequency": 2.2, "cubic_forces_at_classical_thermal_displacements_percent_of_harmonic": 22, "four_phonon_percent_of_heat_carrying_phonons_scattering": 8, "tunnelling_percent_of_conductivity": 7}, "ground_state": {"method": "r²SCAN+rVV10", "program": "dft", "energy_above_hull_meV_per_atom": 8, "magnetic_order": "none"}, "notes_on_the_results": {"notes": ["The conductivity would be 10% higher without four-phonon scattering, and 4% lower in the relaxation-time approximation.", "Our own correction for the longest sound waves, which phono3py's mesh samples poorly, gives 9% of the conductivity.", "The grains' walls are taken to scatter every phonon. The conductivity in grains includes 0.10 W/(m K) of tunnelling, which was calculated again with the walls' scattering added to the modes' widths. The values by axis within one grain include tunnelling.", "Tunnelling isn't calculated again for the mean values without four-phonon scattering and with one isotope of each element, but is held at 0.10 W/(m K).", "By the fitted force constants, the lowest optical mode at Γ is 58 cm⁻¹, with 77% of its kinetic energy on I and 19% on Br (18% on Br2); and the lowest mode of the waves that double the cell, at A, is 20 cm⁻¹, moving the atoms mostly perpendicular to c, with 39% of its kinetic energy on I, 28% on Br (20% on Br2) and 26% on Nb. Under 40 cm⁻¹ the fit can be off by tens of cm⁻¹, and can hide a weak instability. A mode can be low because its atoms are heavy, so these shares needn't show which atom is held most loosely.", "A separate calculation of its harmonic spectrum, by frozen waves, found no imaginary mode at its own wavevectors.", "The remaining notes are on the crystal's structure and ground state.", "At its size, the gap in r²SCAN+rVV10 is typically 20 to 40% too narrow, by our tests, and can be under half the real one."]}, "run_times": {"this_property": ["Drawing of randomly displaced supercells: 2 s on 4 vCPUs (AMD EPYC).", "r²SCAN+rVV10 single point, 132 runs: from 5 s (33 atoms, 12 k-points) to 67 s (55 atoms, 9 k-points) on 16 vCPUs, summing to 38 min.", "r²SCAN DFPT permittivity and Born charges with their ground state (11 atoms, 5×5×5 k-mesh, further k-points of its own for the field's response): 66 s on 16 vCPUs (Intel Xeon).", "phono3py and FourPhonon, phonon Boltzmann transport with three-phonon scattering and randomly sampled four-phonon processes, after a fit of force constants to given forces (11 atoms, 891 three-phonon q-points): 4.8 min on 16 vCPUs (AMD EPYC).", "Together these used 12 vCPU-hours."]}}